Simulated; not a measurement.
{"step": "CH3CN* → CH2CN* + H*", "face": "NiSi(111)", "about": "Part of a network of reactions for the thermal atomic layer deposition of NiSi on itself. The slab was cut from the crystal at rev-vdW-DF2's lattice (a = 5.156, b = 3.364, c = 5.600 Å), and is 8.2 Å thick, with its lowest 57% of atoms held and Ni and Si outermost. In rev-vdW-DF2 it had the lowest surface energy, by only 1 to 3%, of 39 endings of 9 low-index faces that aren't polar, each in its smallest cell, at chemical potentials midway between those of the film's equilibria with its two neighbouring solids. In rev-vdW-DF2's tests of this slab with Cl, CO and an adatom, a finer k-mesh than the energies' moved an energy of adsorption by up to 0.01 eV (0.8%), a wider cell (where the site was the same) by 0.009 eV (0.7%), and more held layers by 0.03 eV (2.3%), where the percentages are of those energies' mean size.", "method": "Plane-wave PAW DFT in our DFT code. rev-vdW-DF2 made the structures and vibrations, from starts that learned potentials proposed, and r²SCAN+rVV10, optB88-vdW and RPBE are single points on those structures. optB88-vdW is close kin to rev-vdW-DF2, so their agreement shows little, and RPBE has no dispersion, so it binds large fragments too weakly. A star marks what is adsorbed. Each fragment is alone in its cell on a clean face, where a film that grows is crowded and rough. Energies are electronic, with no zero-point energy unless they say so. The slab is Ni42Si48, with its lowest 51 atoms held, in a cell of 1.16 nm² by 25 Å, with a dipole correction. Its k-mesh is 2×2 shifted for structures and 3×3 shifted for energies, which are extrapolated from a Gaussian smearing of 0.2 eV. Each energy had a search for lower electronic states. rev-vdW-DF2's also tested for a magnet, and the other methods have spin only where it found one. Wavenumbers are with the slab held still, so by the reduced mass the stretch of a bond to one of its atoms is too low, by up to about half where that atom is much the lighter. Reactants and products are each at their lowest found, and apart, from runs that aren't among those timed here. Free molecules and solids were relaxed in rev-vdW-DF2 too, in cells and meshes of their own, and each method has one cutoff for them and the slab. Atoms count as bonded within 1.22 times the sum of their covalent radii plus 0.1 Å, and hollows of different stacking aren't told apart.", "search": "The learned potential PET-MAD began 18 scans and 40 guesses with the bonds half made, and refined the lowest, which it also tried at 24 other places. Another learned potential climbed from 32 copies of the lowest tops. DFT tried 2 of the lowest paths, and a lower one may exist. Moves between sites and conformers are taken to be faster than the step. One calculator jumped between all these structures, which is the likely cause of any warning on its trajectory's energy.", "known_errors": ["Against 15 barriers of small molecules on Ru, Rh, Ir and NiAl, derived from measurements (three are those of functionals that match molecular beams, one of them RPBE), the mean absolute error was 0.41 eV (46% of the mean size) in rev-vdW-DF2, 0.50 (55%) in r²SCAN+rVV10, 0.35 (39%) in optB88-vdW and 0.16 (18%) in RPBE. On average rev-vdW-DF2 put the 7 from the gas 0.56 eV (77%) too low, the 5 splittings on the surface 0.29 eV (31%) too low and the 3 recombinations 0.28 eV (22%) too high. In rev-vdW-DF2, 29 differences between them of over 0.2 eV (0.87 on average) were 58% off, and 86% had the right sign. So rev-vdW-DF2 missed our pass mark (0.2 eV and 25%, with differences under 50% off and 85% right in sign). RPBE met it. Trends between faces are barely tested. No measured case had a halogen, a precursor or a large ligand, or was on Mo or a silicide.", "A random 162 steps were searched again on PET-MAD alone, about three times as hard and from another seed. In rev-vdW-DF2 its top was over 0.1 eV lower (about 14% of a typical barrier) in 24, and that much higher in 11. Only 10 of the lower ones were converged saddles that lead to the products, and those were at most 0.5 eV lower.", "As a test of the program alone, VASP made r²SCAN+rVV10 single points on the same structures for 1099 steps of smaller fragments without spin. Its barriers differed from our DFT code's by a mean 0.004 eV (0.6% of their mean size), and by at most 0.03."], "outcome": "The top is a saddle that was converged on DFT's forces, with a negative curvature along its mode. DFT relaxations from its two sides gave the structures before and after it. Those could stop at 0.05 eV/Å, so either may be a shelf and no true minimum.", "top_above_the_reactants_eV": {"rev-vdW-DF2": 1.08, "r²SCAN+rVV10": 1.05, "optB88-vdW": 1.18, "RPBE": 1.2, "range": "0.15 eV, 13% of their mean size (0.13 eV without RPBE)"}, "top_above_the_free_molecule_eV": {"rev-vdW-DF2": -0.81, "r²SCAN+rVV10": -1.08, "optB88-vdW": -0.66, "RPBE": 0.32, "range": "1.40 eV, 195% of their mean size (0.42 eV without RPBE)", "signs": "differ, but only by RPBE's"}, "reaction_energy_eV": {"rev-vdW-DF2": -0.12, "r²SCAN+rVV10": -0.25, "optB88-vdW": -0.12, "RPBE": -0.03, "range": "0.22 eV, 169% of their mean size (0.13 eV without RPBE)", "signs": "too near zero to tell"}, "rates": {"about": "By transition-state theory, at kT/h over the highest in free energy of the top and the two sides, with no tunnelling, diffusion or count of equivalent paths. Where two fragments meet, a constant is per site, and is to be multiplied by both coverages. The adsorbate's atoms vibrate harmonically on a rigid slab, with imaginary modes and those under 50 cm⁻¹ raised to that, which understates the entropy of what is loosely bound.", "°C": [200, 300, 400], "forward": {"rev-vdW-DF2_zero_point_change_to_the_top_eV": -0.15, "rev-vdW-DF2_prefactor_over_the_top_at_300_°C_per_s": "3.6e+12", "log10_rate_constant_per_s": {"rev-vdW-DF2": [2.6, 4.4, 5.7], "r²SCAN+rVV10": [2.9, 4.7, 5.9], "optB88-vdW": [1.6, 3.5, 4.9], "RPBE": [1.3, 3.3, 4.7], "range": [1.6, 1.4, 1.2], "range_without_RPBE": [1.3, 1.2, 1.0]}}, "backward": {"rev-vdW-DF2_zero_point_change_to_the_top_eV": -0.06, "rev-vdW-DF2_prefactor_over_the_top_at_300_°C_per_s": "8.0e+12", "log10_rate_constant_per_s": {"rev-vdW-DF2": [0.7, 2.9, 4.4], "r²SCAN+rVV10": [-0.3, 2.0, 3.7], "optB88-vdW": [-0.3, 2.0, 3.7], "RPBE": [0.4, 2.6, 4.2], "range": [1.0, 0.9, 0.7], "range_without_RPBE": [1.0, 0.9, 0.7]}}, "from_the_gas": {"about": "Of an ideal gas that is trapped at every collision, and then either leaves or takes this step, on 15 sites a nm².", "collisions_per_site_and_s_at_10_Pa": [13000.0, 11000.0, 11000.0], "log10_chance_per_collision": {"rev-vdW-DF2": [0.0, 0.0, 0.0], "r²SCAN+rVV10": [0.0, 0.0, 0.0], "optB88-vdW": [0.0, 0.0, -0.2], "RPBE": [-7.8, -7.3, -7.0], "range": [7.8, 7.3, 7.0], "range_without_RPBE": [0.0, 0.0, 0.2]}}}, "in_rev-vdW-DF2": {"apart": {"CH3CN*": "C to 1 Ni and 1 Si; N to 2 Si", "CH2CN*": "C to 1 Ni; C to 1 Ni and 1 Si; N to 2 Si", "H*": "H to 1 Si"}, "along_the_path": {"before": {"eV_against_the_top_on_the_structures_mesh": -1.1, "parting_C1–H3_Å": 1.1, "bonded": "C to 1 Ni and 1 Si; N to 2 Si"}, "top": {"eV_against_the_top_on_the_structures_mesh": 0.0, "parting_C1–H3_Å": 1.59, "bonded": "C to 1 Ni; H to 1 Ni; C to 1 Ni and 1 Si; N to 2 Si"}, "after": {"eV_against_the_top_on_the_structures_mesh": -0.37, "parting_C1–H3_Å": 2.5, "bonded": "C to 1 Ni; H to 2 Ni and 1 Si; C to 1 Ni and 1 Si; N to 2 Si"}}, "at_the_top": {"bonds_to_the_slab_Å": {"C1–Ni(s)": [2.18], "H3–Ni(s)": [1.61], "C5–Si(s)": [1.92], "C5–Ni(s)": [2.1], "N6–Si(s)": [1.79, 1.84]}, "own_bonds_Å": {"C1–H2": 1.09, "C1–H4": 1.1, "C1–C5": 1.43, "C5–N6": 1.4}, "bader_charge_e": -2.1, "bader_charges_e": {"C1": -0.11, "H2": 0.06, "H3": -0.05, "H4": 0.07, "C5": -0.32, "N6": -1.74}, "work_function_eV": {"clean": 4.92, "with_it": 4.57}, "d_band_centre_of_the_bonded_atoms_when_clean_eV": -1.9, "largest_move_of_a_slab_atom_Å": 0.48, "wavenumbers_cm-1": "1016i 255 284 362 378 436 482 566 689 874 951 1010 1113 1252 1417 1493 2998 3088", "structure_Å": "C1 0.00 0.00 1.72; H2 -0.89 -0.50 2.11; H3 -0.43 1.32 0.96; H4 0.49 0.67 2.44; C5 0.87 -0.68 0.81; N6 2.13 -0.09 0.61; Ni(s) -0.50 0.40 -0.36; Si(s) 0.45 -2.17 -0.34; Si(s) 1.90 1.43 -0.41; Si(s) 3.38 -0.96 -0.32"}}, "notes": ["No barrier was sought between the gas and its adsorbed state."], "run_times": ["a search for a fragment's poses with the learned potential PET-MAD (96 atoms): 754 s on 16 vCPUs (AMD EPYC).", "a search for a step's saddles with the learned potential PET-MAD (96 atoms): 511 s on 16 vCPUs (AMD EPYC).", "rev-vdW-DF2 search for a saddle and its ends in our DFT code, with the learned potential PET-MAD choosing the steps (96 atoms): 573 s on 16 vCPUs (AMD EPYC).", "rev-vdW-DF2 relaxation of a slab in our DFT code (90 atoms): 40 s on 16 vCPUs (AMD EPYC).", "rev-vdW-DF2 single point on a slab in our DFT code, with a search for lower electronic states, 3 runs (90 to 96 atoms): 27 to 309 s each on 16 vCPUs (AMD EPYC).", "r²SCAN+rVV10 single point on a slab in our DFT code, with a search for lower electronic states, 2 runs (90 to 96 atoms): 119 to 126 s each on 16 vCPUs (AMD EPYC).", "optB88-vdW single point on a slab in our DFT code, with a search for lower electronic states, 2 runs (90 to 96 atoms): 44 to 56 s each on 16 vCPUs (AMD EPYC).", "RPBE single point on a slab in our DFT code, with a search for lower electronic states, 2 runs (90 to 96 atoms): 29 to 53 s each on 16 vCPUs (AMD EPYC).", "searches for saddles and their ends with a learned potential, and not DFT (96 atoms): 20 s on one shared H100.", "rev-vdW-DF2 force constants of an adsorbate by finite differences in our DFT code (96 atoms): 537 s on 16 vCPUs (AMD EPYC)."]}